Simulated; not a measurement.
{"formula": "AgTi3S6", "space_group": "R-3", "property": "optical response and colour of a metal", "method": {"name": "r²SCAN", "program": "dft", "known_error": "In our tests on 21 metals, its reflectance near 633 nm missed the measured one by 4 percentage points in the median, but by 19 to 28 in copper, TiN and AuAl₂, and in an earlier test by 38 in VN."}, "notes": ["The spectrum is that of independent particles, without local fields or spin–orbit coupling. The free electrons' damping isn't calculated, but taken as 0.1 eV. The transitions between bands are smeared by 0.1 eV, and their lifetimes, which would smooth peaks and dips, are left out.", "A reflectance is a flat surface's at normal incidence, and the colour is that of its mirror reflection in daylight. They and ε are means over polarisations. The film is free-standing and has that mean ε, and the sunlight is AM1.5G. The sphere is far smaller than the wavelength, and a value for a range is a mean over photon energy. The dip is the lowest clear local minimum from 390 to 750 nm, and its place is only rough.", "The lowest plasmon is taken as the first energy at which ε₁ rises through zero with an ε₂ under 2, or under 5 if that zero is sharp. The strongest peak of energy loss can lie far higher."], "values": {"unscreened_plasma_energy_of_free_electrons_eV": 2.27, "least_unscreened_plasma_energy_over_polarisations_eV": 1.22, "polarisation_of_plasmon_and_onset": "across c", "lowest_plasmon_eV": 0.69, "interband_onset_eV": null, "width_of_clear_window_above_plasmon_eV": 0.0, "reflectance_percent": {"450 nm": 27, "550 nm": 36, "633 nm": 32, "650 nm": 34}, "permittivity_at_633_nm": {"ε1": 5.2, "ε2": 7.4}, "dip_in_reflectance": {"wavelength_nm": 410, "reflectance_percent": 24}, "interband_ε2": {"0.5 eV": 2.2, "0.75 eV": 1.5, "1 eV": 5.7, "1.25 eV": 9.6, "1.5 eV": 11, "2 eV": 7.2, "3 eV": 4.7, "5 eV": 8.4}, "colour_CIELAB": {"L*": 65, "a*": -5, "b*": 10, "C*": 11}, "sunlight_absorbed_by_an_opaque_piece_percent": 65, "daylight_through_a_10_nm_film_percent": 45, "width_of_hyperbolic_range_eV": 0.09, "absorption_of_a_small_sphere_in_water_um2_per_um3": {"400 to 700 nm": 15, "700 to 1350 nm": 5.1}, "mean_interband_ε2_from_800_to_2500_nm": 6.0}, "structure": {"cell": {"a": 5.951, "c": 19.178}, "sites": [["Ag", "3a", 0, 0, 0], ["Ti", "3b", 0, 0, 0.5], ["Ti", "6c", 0, 0, 0.1678], ["S", "18f", 0.0004, 0.3368, 0.0926]], "relaxed_in": "r²SCAN", "starting_structure": "a calculated one from the Materials Project"}, "ground_state": {"method": "r²SCAN", "program": "dft", "energy_above_hull_meV_per_atom": 1, "magnetic_order": "none"}, "notes_on_the_results": {"notes": ["The free electrons' plasma energy is 2.27 eV (2.6 across c and 1.2 along c). The plasmon is given for light polarised across c, where the crystal conducts best. With the transitions between bands, the lowest plasmon lies at 0.69 eV, where that polarisation's ε₁ rises through zero and ε₂, with the free electrons' part, is 3.1. With such a loss a zero counts only if its width is under a fifth of its energy, and this one's width is 0.08 eV, which depends on the assumed damping. By axis, the lowest plasmons are: 0.69 eV across c and none under 8 eV (a zero at 0.49 eV is too damped) along c.", "Up to 8 eV, the mean ε₂ of the transitions between bands has local peaks of 12 at 1.6 eV and 10 at 4.4 eV. For light polarised across c, the ε₂ of the transitions between bands is already over 1 at 0.3 eV, the lowest energy that is looked at, so no onset is given. It is over 1 at the plasmon, so no clear window, in which it would stay under 1, opens there.", "At 633 nm, depending on the polarisation, it reflects 34% across c and 28% along c, a contrast of 5 points by the unrounded values.", "Between 0.5 and 5 eV, a small sphere of it in water absorbs with its most prominent peak at 0.65 eV, where its cross-section for each volume is 15 μm² per μm³ and ε is −3.6 + 3.3i for the polarisation that absorbs most. By 5 eV that cross-section has risen further, to 51. The sphere's plasmon needs ε₁ near −3.5 and a small ε₂.", "From 0.56 eV to 0.65 eV the crystal is hyperbolic: ε₁ is negative for one polarisation and positive for another, and in both larger in size than ε₂. The loss matters least at 0.60 eV, where ε is −8.2 + 4.1i across c and 3.5 + 1.7i along c. Its lower end is set by the positive ε₁, and just beyond it ε is 2.1 + 2.3i along c. Its upper end is set by the negative ε₁, and just beyond it ε is −2.7 + 3.2i across c."]}, "run_times": {"this_property": ["r²SCAN single point with independent-particle optics (10 atoms, 320 k-points, 119 bands, k·p interpolation between the k-points): 77 s on 4 vCPUs (AMD EPYC)."]}}